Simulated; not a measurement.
{"formula": "V3O5", "space_group": "P2/c", "property": "band gap", "method": {"name": "HSE06, without phonons or spin–orbit coupling", "program": "dft", "known_error": "In our tests on seven magnetic oxides of Ti or V, HSE06's gap was 0.9 to 2.2 eV wider than the measured one."}, "notes": ["The least direct gap is taken within one spin.", "HSE06's band edges were sought on its k-mesh, at points where the ground state's bands lie at or near their edges, and where its own levels pointed to a narrower gap. So a place that symmetry doesn't fix is usually taken from those bands, and is only rough.", "HSE06 can hold up moments and open a false gap in a compound that is really a metal, as many with one d electron or a mixed valence are.", "Coordinates of k are in the reciprocal axes of the conventional cell.", "The remaining notes are on the crystal's structure and ground state.", "r²SCAN+U can choose the wrong magnetic order, or give one to a crystal that really has none."], "values": {"band_gap_eV": 1.68, "gap_type": "indirect", "valence_top_at": "near k = (0.44, 0.5, −0.3)", "conduction_bottom_at": "Γ", "least_direct_gap_eV": 1.8, "least_direct_gap_at": "near k = (0.44, 0.5, −0.3)", "sizes_of_the_largest_moments_within_atomic_spheres_μB": {"V": 1.53}}, "measured": ["Measured: optical gap 0.62 eV (monoclinic, low-temperature, below the 430 K transition, optical data).", "Measured: optical gap 0.62 eV (298 K).", "Measured: optical gap 0.62 eV (semiconducting low-temperature phase, single crystal, 296 K, direct-transition plot, approximate, reflectance).", "Measured: ordered moment 1.28 μB (for V, 1.5 K, neutron powder diffraction).", "Measured: ordered moment 0.67 μB (for V, 1.5 K, neutron powder diffraction).", "Measured: ordered moment 1.28 μB (for V, the largest among four V sites, at 1.5 K, by neutron diffraction, on a powder)."], "structure": {"cell": {"a": 9.862, "b": 5.083, "c": 6.96, "beta": 109.14}, "sites": [["V", "2a", 0, 0, 0], ["V", "2b", 0.5, 0.5, 0], ["V", "4g", 0.1301, 0.495, 0.4082], ["V", "4g", 0.3662, 0.0032, 0.0916], ["O", "2e", 0, 0.1853, 0.25], ["O", "2f", 0.5, 0.2951, 0.25], ["O", "4g", 0.0781, 0.3413, 0.6357], ["O", "4g", 0.1992, 0.15, 0.0345], ["O", "4g", 0.3142, 0.3404, 0.4777], ["O", "4g", 0.4181, 0.1509, 0.863]], "relaxed_in": "r²SCAN+U (U = 1 eV on V)", "starting_structure": "a measured one from the Crystallography Open Database"}, "ground_state": {"method": "r²SCAN+U", "program": "dft", "energy_above_hull_meV_per_atom": 0, "band_gap_eV": 0.56, "magnetic_order": "ferromagnetic"}, "notes_on_the_results": {"notes": ["Both edges belong to the majority spin."]}, "run_times": {"this_property": ["HSE06 single point with band energies (32 atoms, 24 k-points, bands at 3 k-points, spin-polarised): 13 min on 16 vCPUs (AMD EPYC)."]}}